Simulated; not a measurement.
{"formula": "MgZnTeSe", "space_group": "R3m", "property": "point defect", "of": {"defect": "Li on Zn's site"}, "method": {"name": "DD-RSH-CAM supercell at one k-point, with the atoms held where r²SCAN+rVV10 left them after a search in PBEsol, and corrected for its size", "program": "VASP 6.6.1, with our DFT code for the band gap and the permittivities, and pydefect 0.10.1 for the correction", "known_error": "Four deep acceptors' levels were 0.4 to 1.2 eV deeper than measured."}, "notes": ["Charges from +1 to −1 were calculated, in a supercell of 48 atoms whose images lie 11.3 Å apart. There, at one mean-value k-point, away from Γ, VASP relaxed eight defect structures with PBEsol, and then, with r²SCAN+rVV10, the best at each charge that the defect held. A relaxation stops, often at its first step in the second functional, once it is predicted to gain under 4 meV more in the first or 8 meV in the second, and that gain is counted. One that runs out of steps may have up to 50 meV left. The size correction (after Kumagai and Oba) uses a static permittivity of 8.4.", "The remaining notes are on the crystal's structure and ground state.", "The gap in r²SCAN+rVV10 is typically 20 to 30% too narrow, by our tests.", "With spin–orbit coupling a gap in r²SCAN+rVV10 is usually too narrow, so it needn't be nearer the real one than the gap without."], "caution": "Some of these results are doubtful; see the notes after them.", "structure": {"cell": {"a": 4.263, "c": 20.817}, "sites": [["Mg", "3a", 0, 0, 0], ["Zn", "3a", 0, 0, 0.4881], ["Te", "3a", 0, 0, 0.8654], ["Se", "3a", 0, 0, 0.37]], "relaxed_in": "r²SCAN+rVV10", "starting_structure": "a calculated one, made by putting other elements into a structure from the Materials Project or the Crystallography Open Database and relaxing it with the learned potential PET-OMat"}, "values": {"stable_charges": null, "transition_levels": null}, "ground_state": {"method": "r²SCAN+rVV10", "program": "our DFT code", "energy_above_hull_meV_per_atom": 38, "magnetic_order": "none"}, "notes_on_the_results": {"notes": ["VASP then ran DD-RSH-CAM on two of the defect's structures and on the perfect cell, with the atoms held. Those are the states that were stable in r²SCAN or might become so, and the hybrid hasn't tested any other charge. The valence-band top is the perfect cell's highest level, moved by r²SCAN's step from its k-point to the true top, and the gap of 3.1 eV is DD-RSH-CAM's by our DFT code. These values leave out spin–orbit coupling, which narrows the ground state's gap by 0.25 eV. DD-RSH-CAM's share of exact exchange falls from 100% at short range to 17% at long range, which is the inverse of the crystal's electronic permittivity, and is half way between at 0.4 Å.", "Its levels in DD-RSH-CAM aren't settled, since at a charge of 0 a carrier has a wide orbital, which in so small a cell gains up to 0.3 eV too much by exchange with itself.", "Counting from the valence-band top, the study from r²SCAN+rVV10's energies, in HSE06's gap of 2.5 eV, has (0/−1) shallow, about 0.11 eV from the valence-band top by a hydrogen-like model.", "These further numbers aren't settled. By DD-RSH-CAM's own states, at 0 and −1, (0/−1) lies 0.42 eV above the valence-band top. The energy of so spread a hole depends on the cell. At its one k-point, the perfect crystal's highest filled level lies 0.25 eV below the valence-band top, and the hole gains up to 0.28 eV by exchange with itself."]}, "run_times": {"this_property": ["Our DFT code, r²SCAN DFPT permittivity and Born charges with their ground state (4 atoms, 196 k-points, further k-points of its own for the field's response): 57 s on 4 vCPUs (Intel Xeon Platinum 8488C).", "Our DFT code, RPA@r²SCAN dielectric matrix at one q-point with its ground state (4 atoms, 4 k-points, 980 empty bands, 150 eV screening cutoff): 8 s on 16 vCPUs (AMD EPYC).", "Our DFT code, DD-RSH-CAM single point (4 atoms, 108 k-points): 17 s on 16 vCPUs (Intel Xeon 6975P-C).", "Our DFT code, r²SCAN single point, 2 runs (4 atoms): 8 s (108 k-points) and 24 s (392 k-points) on 4 vCPUs.", "Our DFT code, r²SCAN single point with band energies, 2 runs (4 atoms, 108 k-points): 4 s (bands at 3 k-points) and 12 s (bands at 68 k-points) on 4 vCPUs (Intel Xeon).", "Our DFT code, HSE06 single point (4 atoms, 108 k-points): 14 s on 16 vCPUs (AMD EPYC).", "Our DFT code, r²SCAN single point with band energies (4 atoms, 196 k-points, bands at 4 k-points): 7 s on 4 vCPUs (AMD EPYC).", "Our DFT code, r²SCAN DFPT Γ-point phonons, permittivity and Born charges with their ground state (4 atoms, 196 k-points, further k-points of its own for the field's response): 57 s on 4 vCPUs (AMD EPYC).", "pydefect, finite-size charge corrections, 8 runs: 2 to 3 s each on 4 vCPUs, summing to 21 s.", "Its runs, timed or not, include those on the perfect crystal, and the semilocal search for the defect's structures."]}}